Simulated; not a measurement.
{"formula": "BaO", "space_group": "Fm-3m", "property": "the gap in a hybrid whose share of exact exchange follows the crystal's screening", "method": {"name": "a dielectric-dependent hybrid, starting from the crystal as relaxed in r²SCAN", "program": "dft", "run_in": "DD-r²SCANH with spin–orbit coupling", "in_general": "DD-r²SCANH is r²SCAN with a share 1/ε∞ of exact exchange at every range. Elements beyond Ni bring spin–orbit coupling, except beside some lanthanides. Zero-point motion, narrowing wide gaps by up to 1 eV, is omitted. Allowing for both, over 39 solids (Riemelmoser et al., 2026, Nat. Commun. 17, 8323) its mean error was 0.1 eV for gaps under 4.5 eV and 0.4 above. HSE06 rivals it only below 2 eV. The DFT code gives the permittivity and the levels, and our own scripts find the band edges among them.", "caveats": ["This hybrid has no fitted number, but its authors chose r²SCAN as its base by agreement with measured band gaps, and this crystal may have been among those compared."]}, "notes": ["The DFT code calculated the crystal as relaxed in r²SCAN, with no atom moved, in the dielectric-dependent hybrid DD-r²SCANH, which here is r²SCAN with 25.8% exact exchange at every range.", "That share is the inverse of the electronic permittivity, which by perturbation theory in r²SCAN is 3.88."], "structure": {"cell": {"a": 5.544}, "sites": [["Ba", "4a", 0, 0, 0], ["O", "4b", 0.5, 0.5, 0.5]], "relaxed_in": "r²SCAN", "starting_structure": "a measured one from the Crystallography Open Database"}, "values": {"band_gap_by_DD-r²SCANH_in_eV": 4.29, "excess_of_the_least_direct_gap_over_the_band_gap_by_DD-r²SCANH_in_eV": 0, "electronic_permittivity_by_r²SCAN": 3.88}, "notes_on_the_results": {"notes": ["Band gap in DD-r²SCANH, with spin–orbit coupling: 4.29 eV, direct, at X. Without the coupling the band gap is 4.33 eV."]}, "run_times": {"this_calculation": ["r²SCAN DFPT permittivity and Born charges with their ground state (2 atoms, 7×7×7 k-mesh): 3 s on 4 vCPUs (Intel Xeon).", "r²SCAN-based global hybrid single point with band energies (2 atoms, 6×6×6 k-mesh, bands at 1 k-point): 4 s on 16 vCPUs (AMD EPYC).", "r²SCAN+SOC single point with band energies (2 atoms, 5×5×5 k-mesh, with a search for the band edges over many further k-points): 4 s on 4 vCPUs (Intel Xeon).", "r²SCAN-based global hybrid+SOC single point (2 atoms, 6×6×6 k-mesh): 11 s on 16 vCPUs (Intel Xeon).", "Together these used 4.5 vCPU-minutes."]}}